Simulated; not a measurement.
{"formula": "CsBi(SO4)2", "space_group": "R-3", "property": "relaxed structure and formation energy", "method": {"name": "r²SCAN", "program": "dft", "known_error": "On oxides and halides in our tests, it missed measured formation enthalpies by 0.07 eV per atom and volumes by 1% on average. Its competing phases and elements may have used any of our builds. Put on one zero, their energies agreed within 0.13 meV per atom in nine of ten, but about one magnetic run in fifty ended in another state."}, "notes": ["A learned potential took the relaxation's first steps, and DFT finished it. No distortion of lower symmetry was looked for, except any that an order of spins or orbitals brings, so the crystal may be unstable against one.", "The values with spin–orbit coupling rest on a further run, with no atom moved. All the others leave it out. In our tests on four compounds of Pb, formation energies lay 0.12 eV per atom below measured enthalpies on average without the coupling, and 0.03 below with it.", "The hull is built from a list of measured and predicted phases of these elements, in the same method. Most of those were relaxed by a learned potential and then loosely by DFT, which in a few left the potential's cell as it was.", "Without spin–orbit coupling, which lowers free atoms of Tl, Pb, Bi and Po, the cohesive energy is too high.", "A label such as O1 counts that element's sites, in the structure's order.", "With spin–orbit coupling a gap in r²SCAN is usually too narrow, so it needn't be nearer the real one than the gap without."], "structure": {"cell": {"a": 5.167, "c": 26.391}, "sites": [["Cs", "3a", 0, 0, 0], ["Bi", "3b", 0, 0, 0.5], ["S", "6c", 0, 0, 0.2393], ["O", "6c", 0, 0, 0.2942], ["O", "18f", 0, 0.2713, 0.2196]], "relaxed_in": "r²SCAN", "before_relaxation": {"source": "a calculated one from the Alexandria database", "space_group": "R-3", "cell": {"a": 5.255, "c": 27.059}, "sites": [["Cs", "3a", 0, 0, 0], ["Bi", "3b", 0, 0, 0.5], ["S", "6c", 0, 0, 0.2381], ["O", "6c", 0, 0, 0.2921], ["O", "18f", 0.0108, 0.2742, 0.2189]]}}, "values": {"formation_energy_eV_per_atom": -1.662, "energy_above_hull_meV_per_atom": 23, "cohesive_energy_eV_per_atom": 4.3, "band_gap_eV": 5.06, "gap_is_direct": false, "least_direct_gap_eV": 5.14, "density_g_per_cm3": 4.36, "volume_Å3_per_atom": 16.95, "magnetic_order": "none", "formation_energy_with_spin_orbit_eV_per_atom": -1.614, "band_gap_with_spin_orbit_eV": 3.75, "least_direct_gap_with_spin_orbit_eV": 3.82, "dimensions_of_bonding": 3, "is_polar": false, "nearest_neighbours_Å": {"S–O": 1.45, "Bi–O": 2.36, "Cs–O": 3.16}, "neighbours": {"Cs": "12 O (6 at 3.16 and 6 at 3.55 Å)", "Bi": "6 O at 2.36 Å [BiO₆ octahedron]", "S": "4 O (1 at 1.45 and 3 at 1.49 Å)", "O1": "1 S at 1.45 Å and 3 Cs at 3.16 Å", "O2": "1 S at 1.49 Å, 1 Bi at 2.36 Å (S–O–Bi 132°) and 1 Cs at 3.55 Å"}, "shortest_distances_of_other_pairs_Å": {"Cs–S": 3.88}, "lowest_mixture_of_other_formulas": [{"formula": "Bi2(SO4)3", "space_group": "C2/c", "share_of_atoms": 0.708, "formation_energy_eV_per_atom": -1.469, "structure_is_from": "the Materials Project"}, {"formula": "Cs2SO4", "space_group": "Pnma", "share_of_atoms": 0.292, "formation_energy_eV_per_atom": -2.043, "structure_is_from": "the Materials Project"}], "energy_above_that_mixture_meV_per_atom": -26}, "notes_on_the_results": {"notes": ["Through its 6 O, Bi shares corners with 6 S. Through its 4 O, S shares corners with 3 Bi. That count leaves out Cs.", "The formation energy is relative to bcc Cs, rhombohedral Bi, orthorhombic S₈ and O₂ molecules.", "The crystal lies 23 meV per atom above another structure of this formula, one built by analogy with a form of TlBiS₂O₈, in space group C2/c. That structure has a formation energy of −1.685 eV per atom and 15.3 Å³ per atom, and is listed with 24 atoms in its primitive cell. On its own mesh of k-points, that structure's gap is 4.7 eV in r²SCAN.", "The relaxed crystal is itself among the listed phases, one from Alexandria.", "No moments survive from a start with parallel spins.", "The band gap is indirect, from a point near k = (0.03, 0.26, 0.31) to the zone-boundary point k = (0, 0, 1.5). The least direct gap lies at the zone-boundary point k = (0, 0, 1.5). Here k is in the reciprocal axes of the conventional cell.", "Without spin–orbit coupling, a wide gap in r²SCAN of an oxide of Bi is typically within about 10% of the measured edge of absorption."]}, "run_times": {"relaxation_and_ground_state": ["The learned potential PET-MAD, first guess at the structure, which DFT may not use (12 atoms): 12 s on 4 vCPUs (Intel Xeon).", "r²SCAN single point, 3 runs (12 atoms): from 5 s (32 k-points) to 18 s (196 k-points) on 4 vCPUs, summing to 32 s.", "r²SCAN relaxation (12 atoms, 49 k-points, 6 steps): 11 s on 4 vCPUs (AMD EPYC).", "r²SCAN single point with band energies, 2 runs (12 atoms, 49 k-points): 7 s (bands at 18 k-points) and 10 s (bands at 47 k-points) on 4 vCPUs (AMD EPYC).", "r²SCAN+SOC single point with band energies, 2 runs (12 atoms, 32 k-points): 6 s (with a search for the band edges over many further k-points) and 7 s (bands at 10 k-points) on 16 vCPUs (AMD EPYC).", "Together these used 8.3 vCPU-minutes."]}}